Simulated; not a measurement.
{"formula": "LuNi4Cd", "space_group": "F-43m", "property": "relaxed structure and formation energy", "method": {"name": "r²SCAN", "program": "dft", "known_error": "On alloys and other crystals with few anions or none in our tests, it missed measured formation enthalpies by 0.05 eV per atom and volumes by 1.5% on average. Its competing phases and elements may have used one too. Put on one zero, their energies agreed within 0.13 meV per atom in nine of ten, but about one magnetic run in fifty ended in another state."}, "notes": ["A learned potential took the relaxation's first steps, and DFT finished it. No distortion of lower symmetry was looked for, except any that an order of spins or orbitals brings, so the crystal may be unstable against one.", "The hull is built from a list of measured and predicted phases of these elements, in the same method. Most of those were relaxed by a learned potential and then loosely by DFT, which in a few left the potential's cell as it was.", "In our tests the cohesive energies of 22 transition metals missed by 0.4 eV per atom on average, and a compound carries its elements' errors in proportion.", "The states at the Fermi level are averaged over about 0.1 eV.", "Our list of phases has no other structure of this formula, so none was compared."], "values": {"formation_energy_eV_per_atom": -0.34, "energy_above_hull_meV_per_atom": 0, "cohesive_energy_eV_per_atom": 4.34, "band_gap_eV": 0.0, "states_at_fermi_level_per_eV_per_atom": 0.67, "unenhanced_sommerfeld_coefficient_mJ_per_K2_per_mol_of_atoms": 1.57, "density_g_per_cm3": 10.55, "volume_Å3_per_atom": 13.7, "magnetic_order": "none", "kind_of_order_is_decided_in_this_method": false, "dimensions_of_bonding": 3, "is_polar": false, "nearest_neighbours_Å": {"Ni–Ni": 2.42, "Lu–Ni": 2.86, "Ni–Cd": 2.86}, "neighbours": {"Lu": "12 Ni at 2.86 Å and 4 Cd at 2.99 Å", "Ni": "6 Ni (3 at 2.42 and 3 at 2.46 Å), 3 Cd at 2.86 Å and 3 Lu at 2.86 Å [icosahedron]", "Cd": "12 Ni at 2.86 Å and 4 Lu at 2.99 Å"}, "lowest_mixture_of_other_formulas": [{"formula": "Lu2Ni9Cd", "space_group": "R3m", "share_of_atoms": 0.727, "formation_energy_eV_per_atom": -0.31, "structure_is_by_analogy": true}, {"formula": "Lu3Ni8Cd", "space_group": "R3m", "share_of_atoms": 0.182, "formation_energy_eV_per_atom": -0.404, "structure_is_by_analogy": true}, {"formula": "Cd", "share_of_atoms": 0.091}], "energy_above_that_mixture_meV_per_atom": -41}, "structure": {"cell": {"a": 6.901}, "sites": [["Lu", "4a", 0, 0, 0], ["Ni", "16e", 0.6242, 0.6242, 0.6242], ["Cd", "4c", 0.25, 0.25, 0.25]], "relaxed_in": "r²SCAN", "before_relaxation": {"source": "a calculated one from the Materials Project", "space_group": "F-43m", "cell": {"a": 6.961}, "sites": [["Lu", "4a", 0, 0, 0], ["Ni", "16e", 0.6243, 0.6243, 0.6243], ["Cd", "4c", 0.25, 0.25, 0.25]]}}, "notes_on_the_results": {"notes": ["The formation energy is relative to hcp Lu (ferromagnetic in r²SCAN, unlike the real metal; the moments lower it by about 25 meV per atom), ferromagnetic fcc Ni and hcp Cd.", "The relaxed crystal is itself among the listed phases, one from the Materials Project, and the Materials Project or the COD lists a sample in its space group.", "Weak moments appear on a coarse mesh of k-points, but not on the finest. A rougher run with a net moment of 1 μB held in the primitive cell lay 6.2 meV per atom lower, so a state with moments probably lies lower. In the run that had moments, the largest on an atom was 0.30 μB."]}, "run_times": {"relaxation_and_ground_state": ["r²SCAN single point, 15 runs: from 7 s (6 atoms, 7×7×7 k-mesh, light settings) to 35 s (6 atoms, 10×10×10 k-mesh, spin-polarised) on 4 vCPUs (AMD EPYC), summing to 4.6 min.", "r²SCAN relaxation (6 atoms, 8×8×8 k-mesh, spin-polarised, 5 steps): 27 s on 4 vCPUs (AMD EPYC).", "r²SCAN single point with band energies (6 atoms, 8×8×8 k-mesh, bands at 108 k-points): 9 s on 4 vCPUs (AMD EPYC).", "Together these used 21 vCPU-minutes."]}}